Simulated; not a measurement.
{"formula": "MgPtIn5", "space_group": "P4/mmm", "property": "optical response and colour of a metal", "method": {"name": "r²SCAN", "program": "dft", "known_error": "In our tests on 21 metals, its reflectance near 633 nm missed the measured one by 4 percentage points in the median, but by 19 to 28 in copper, TiN and AuAl₂, and in an earlier test by 38 in VN."}, "notes": ["The spectrum is that of independent particles, without local fields or spin–orbit coupling. The free electrons' damping isn't calculated, but taken as 0.1 eV. The transitions between bands are smeared by 0.1 eV, and their lifetimes, which would smooth peaks and dips, are left out.", "A reflectance is a flat surface's at normal incidence, and the colour is that of its mirror reflection in daylight. They and ε are means over polarisations. The film is free-standing and has that mean ε, and the sunlight is AM1.5G. The sphere is far smaller than the wavelength, and a value for a range is a mean over photon energy.", "The lowest plasmon is taken as the first energy at which ε₁ rises through zero with an ε₂ under 2, or under 5 if that zero is sharp. The strongest peak of energy loss can lie far higher. Over 8 eV ε₁ often grazes zero, so the plasmon can be many eV wide, and another zero could have counted. Its energy hasn't been tested against measurement."], "structure": {"cell": {"a": 4.622, "c": 7.609}, "sites": [["Mg", "1a", 0, 0, 0], ["Pt", "1b", 0, 0, 0.5], ["In", "1c", 0.5, 0.5, 0], ["In", "4i", 0, 0.5, 0.2926]], "relaxed_in": "r²SCAN", "starting_structure": "a calculated one from the Alexandria database"}, "values": {"unscreened_plasma_energy_of_free_electrons_eV": 6.72, "least_unscreened_plasma_energy_over_polarisations_eV": 6.41, "polarisation_of_plasmon_and_onset": "none, as they are those of the mean ε", "lowest_plasmon_eV": 11.79, "interband_onset_eV": null, "reflectance_percent": {"450 nm": 78, "550 nm": 82, "633 nm": 82, "650 nm": 81}, "permittivity_at_633_nm": {"ε1": -30, "ε2": 23}, "interband_ε2": {"0.5 eV": 129, "0.75 eV": 98, "1 eV": 62, "1.25 eV": 49, "1.5 eV": 40, "2 eV": 21, "3 eV": 8.2, "5 eV": 3.4}, "plasmonic_quality_−ε1/ε2_at_633_nm": 1.3, "colour_CIELAB": {"L*": 93, "a*": -1, "b*": 3, "C*": 3}, "sunlight_absorbed_by_an_opaque_piece_percent": 19, "daylight_through_a_10_nm_film_percent": 17, "width_of_hyperbolic_range_eV": 0.0, "absorption_of_a_small_sphere_in_water_um2_per_um3": {"400 to 700 nm": 8.9, "700 to 1350 nm": 2.0}, "mean_interband_ε2_from_800_to_2500_nm": 72}, "ground_state": {"method": "r²SCAN", "program": "dft", "energy_above_hull_meV_per_atom": 82, "magnetic_order": "none"}, "notes_on_the_results": {"notes": ["The free electrons' plasma energy is 6.72 eV (6.9 across c and 6.4 along c). With the transitions between bands, the lowest plasmon lies at 11.79 eV, where the mean ε₁ rises through zero and ε₂, with the free electrons' part, is 0.44.", "The mean ε₂ of the transitions between bands is already over 1 at 0.3 eV, the lowest energy that is looked at, so no onset is given. A clear window, in which it stays under 1 just above the plasmon, is looked for only where the plasmon lies under 5 eV.", "At 633 nm, depending on the polarisation, it reflects 80% across c and 84% along c, a contrast of 4 points.", "The absorption of a small sphere of it in water has no strong, clear peak between 0.5 and 5 eV, but rises to 139 μm² per μm³ by 5 eV. The sphere's plasmon needs ε₁ near −3.5 and a small ε₂."]}, "run_times": {"this_property": ["r²SCAN single point with independent-particle optics (7 atoms, 384 k-points, 192-point k-mesh for the optics, 100 bands, k·p interpolation between the k-points): 83 s on 4 vCPUs (Intel Xeon)."]}}